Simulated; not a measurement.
{"formula": "Au8In2Al3", "space_group": "Cmmm", "property": "relaxed structure and formation energy", "method": {"name": "r²SCAN", "program": "dft", "known_error": "On alloys and other crystals with few anions or none in our tests, it missed measured formation enthalpies by 0.05 eV per atom and volumes by 1.5% on average. Its competing phases and elements may have used any of our builds. Put on one zero, their energies agreed within 0.13 meV per atom in nine of ten, but about one magnetic run in fifty ended in another state."}, "notes": ["A learned potential took the relaxation's first steps, and DFT finished it. No distortion of lower symmetry was looked for, except any that an order of spins or orbitals brings, so the crystal may be unstable against one.", "The values with spin–orbit coupling rest on a further run, with no atom moved. All the others leave it out.", "The hull is built from a list of measured and predicted phases of these elements, in the same method. Most of those were relaxed by a learned potential and then loosely by DFT, which in a few left the potential's cell as it was.", "In our tests the cohesive energies of 22 transition metals missed by 0.4 eV per atom on average, and a compound carries its elements' errors in proportion.", "The states at the Fermi level are averaged over about 0.1 eV.", "A label such as Au1 counts that element's sites, in the structure's order.", "The formation energy is relative to fcc Au, tetragonal In and fcc Al.", "Our list of phases has no other structure of this formula, so none was compared."], "values": {"formation_energy_eV_per_atom": -0.239, "energy_above_hull_meV_per_atom": 71, "cohesive_energy_eV_per_atom": 3.54, "band_gap_eV": 0.0, "states_at_fermi_level_per_eV_per_atom": 0.3, "unenhanced_sommerfeld_coefficient_mJ_per_K2_per_mol_of_atoms": 0.71, "density_g_per_cm3": 12.43, "volume_Å3_per_atom": 19.39, "magnetic_order": "none", "formation_energy_with_spin_orbit_eV_per_atom": -0.248, "band_gap_with_spin_orbit_eV": 0.0, "states_at_fermi_level_with_spin_orbit_per_eV_per_atom": 0.3, "dimensions_of_bonding": 3, "is_polar": false, "nearest_neighbours_Å": {"Au–Al": 2.58, "Au–In": 2.83}, "neighbours": {"Au1": "2 Al at 2.58 Å (101° apart), 2 In at 2.86 Å and 5 Au (4 at 2.94 and 1 at 3.27 Å)", "Au2": "4 Al (2 at 2.68 and 2 at 2.71 Å), 2 In at 2.86 Å and 4 Au at 3.06 Å", "Au3": "3 Al (2 at 2.64 and 1 at 2.66 Å), 2 In at 2.83 and 2.93 Å and 5 Au (2 at 2.94, 2 at 3.06 and 1 at 3.07 Å)", "In": "8 Au (2 at 2.83, 4 at 2.86 and 2 at 2.93 Å) [distorted cube]", "Al1": "8 Au (4 at 2.66 and 4 at 2.68 Å) and 4 Al at 3.06 Å", "Al2": "8 Au (2 at 2.58, 4 at 2.64 and 2 at 2.71 Å) and 2 Al at 3.06 Å"}, "shortest_distances_of_other_pairs_Å": {"In–Al": 3.49}, "lowest_mixture_of_other_formulas": [{"formula": "Au7Al4", "space_group": "P2_1/m", "share_of_atoms": 0.462, "formation_energy_eV_per_atom": -0.349, "structure_is_from": "our own calculations"}, {"formula": "AuIn", "space_group": "Cmcm", "share_of_atoms": 0.308, "formation_energy_eV_per_atom": -0.28, "structure_is_from": "our own calculations"}, {"formula": "Au8Al3", "space_group": "R-3c", "share_of_atoms": 0.231, "formation_energy_eV_per_atom": -0.274, "structure_is_from": "the Materials Project"}], "energy_above_that_mixture_meV_per_atom": 71}, "structure": {"cell": {"a": 8.36, "b": 14.053, "c": 4.291}, "sites": [["Au", "4i", 0, 0.1165, 0], ["Au", "4i", 0, 0.386, 0], ["Au", "8q", 0.2399, 0.1093, 0.5], ["In", "4j", 0, 0.2515, 0.5], ["Al", "2c", 0.5, 0, 0.5], ["Al", "4g", 0.2392, 0, 0]], "relaxed_in": "r²SCAN", "before_relaxation": {"source": "a calculated one from the Alexandria database", "space_group": "Cmmm", "cell": {"a": 8.106, "b": 14.33, "c": 4.46}, "sites": [["Au", "4i", 0, 0.1336, 0], ["Au", "4i", 0, 0.3901, 0], ["Au", "8q", 0.2277, 0.1041, 0.5], ["In", "4j", 0, 0.2609, 0.5], ["Al", "2c", 0.5, 0, 0.5], ["Al", "4g", 0.2213, 0, 0]]}}, "notes_on_the_results": {"notes": ["No lower state came from starting with parallel spins."]}, "run_times": {"relaxation_and_ground_state": ["The learned potential PET-MAD, first guess at the structure, which DFT may not use (13 atoms): 11 s on 4 vCPUs (Intel Xeon).", "r²SCAN single point, 4 runs (13 atoms): from 16 s (120 k-points, light settings) to 39 s (120 k-points, spin-polarised, light settings) on 4 vCPUs (Intel Xeon), summing to 1.9 min.", "r²SCAN single point (13 atoms, 360 k-points): 7 s on 16 vCPUs (AMD EPYC).", "r²SCAN relaxation, 2 runs (13 atoms): 15 s (168 k-points, 9 steps) and 37 s (360 k-points, 6 steps) on 16 vCPUs.", "r²SCAN single point with band energies (13 atoms, 180 k-points, bands at 163 k-points): 14 s on 16 vCPUs (AMD EPYC).", "r²SCAN single point with density of states (13 atoms, 72 k-points, 576-point k-mesh for the density of states): 9 s on 16 vCPUs (AMD EPYC).", "r²SCAN+SOC single point with density of states (13 atoms, 72 k-points, 576-point k-mesh for the density of states): 27 s on 16 vCPUs (AMD EPYC).", "Together these used 37 vCPU-minutes."]}}